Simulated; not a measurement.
{"formula": "Li4PuO5", "space_group": "I4/m", "property": "magnetic ordering temperature, exchange couplings and magnons", "method": {"name": "r²SCAN+U (U = 1 eV on Pu) fit to collinear orders' energies, with a classical Monte Carlo", "program": "The DFT code and UppASD 6.0.2", "known_error": "Our tests had too few crystals with such spins to give its error."}, "notes": ["These values belong to the calculated collinear order, which may well not be the real one, and another order would have others.", "The couplings are from the energies of collinear orders, with the relaxed crystal held. 18 runs were made, in cells of up to 40 atoms. The k-meshes have 24 to 60 points. The order's distortion, which is averaged out of the structure, is left out of these runs too. It lowers the calculated order, so the model can understate that order's stability and its ordering temperature.", "The Curie–Weiss temperature is much rougher than an ordering temperature, and can have the wrong sign where couplings compete.", "With the same couplings, quantum spins S would have mean-field and Curie–Weiss temperatures (S + 1)/S times as large as these classical ones.", "With a U the couplings and magnons may still be too strong. Classical spins order too low, which can hide that in the temperature.", "The remaining notes are on the crystal's structure and ground state.", "With spin–orbit coupling a gap in r²SCAN+U is usually too narrow, so it needn't be nearer the real one than the gap without.", "r²SCAN+U can choose the wrong magnetic order, or give one to a crystal that really has none."], "caution": "Some of these results are doubtful; see the notes after them.", "values": {"neel_temperature_K": null}, "structure": {"cell": {"a": 6.62, "c": 4.446}, "sites": [["Li", "8h", 0.1925, 0.4134, 0], ["Pu", "2a", 0, 0, 0], ["O", "2b", 0, 0, 0.5], ["O", "8h", 0.0875, 0.7131, 0]], "relaxed_in": "r²SCAN+U (U = 1 eV on Pu)", "starting_structure": "a calculated one from the Alexandria database"}, "ground_state": {"method": "r²SCAN+U", "program": "dft", "energy_above_hull_meV_per_atom": 0, "magnetic_order": "antiferromagnetic"}, "notes_on_the_results": {"notes": ["Because of the f moments of Pu, none of the figures below is given as a value.", "They are fitted to E = −Σ J e·e over pairs of unit vectors, so a positive J favours parallel spins. There are 6 couplings, out to 8.9 Å, which take in those of longer bonds. Of the couplings, 3 are too small to tell from none, and taken as none. The fit misses the energies by 0.20 meV per spin, where those energies span 5.7 meV per spin. So large a misfit could hide weak couplings that matter, so the results are rough. The spins are Pu 2.0 μB, by the orders' net moments. Spin–orbit coupling is left out, and the functional describes the f moments of Pu badly, so what follows may be far from the truth.", "The chief couplings in meV, each with the first atom's number of such neighbours and how their spins lie: Pu–Pu −2.26 (2 at 4.45 Å, opposed), +0.18 (8 at 5.18 Å, half opposed), −0.17 (4 at 6.62 Å, half opposed).", "All of one atom's couplings add up to: Pu +4.51 meV. In such a sum each counts as positive where it favours this order. In the model, parallel spins lie 4.1 meV per spin above this order, with the structure held.", "Cooled in UppASD, the model ends in a spiral or canted state, 0.34 meV per spin below this order. That gain is 13.0% of the cooled state's energy. In that state the Pu–Pu pairs at 5.18 Å that are opposed in this order have a mean cosine of 0.00, and the Pu–Pu pairs at 5.18 Å that are parallel in this order have a mean cosine of 0.00. The gain is under twice what the fit misses its own energies by, so it doesn't show which state is really lower.", "In a classical Monte Carlo (UppASD) the cooled state orders at 8.9 K, against 20 K in mean field. That state isn't the collinear order that was calculated. The Curie–Weiss temperature is −14 K for these classical spins.", "The remaining notes are on the crystal's structure and ground state.", "The ground state's moments on plutonium are the spins alone, without the orbital moments that spin–orbit coupling brings. The real moments on plutonium, and their order, may be quite different, or they may vanish.", "An order of the f orbitals strains the crystal by up to 0.4% and shifts atoms by up to 0.02 Å, which is averaged out in the structure that is given."]}, "run_times": {"this_property": ["r²SCAN+U single point, 14 runs (spin-polarised): from 16 s (20 atoms, 60 k-points) to 60 s (40 atoms, 36 k-points) on 16 vCPUs (Intel Xeon), summing to 8.4 min.", "r²SCAN+U single point, 4 runs (20 atoms, spin-polarised): from 55 s (50 k-points) to 80 s (48 k-points) on 4 vCPUs (Intel Xeon), summing to 4.5 min.", "UppASD, classical Heisenberg Monte Carlo temperature scan with the model's ground state (2 spins and 14 couplings per cell, supercells of some thousands of spins): 20 s on 16 vCPUs (Intel Xeon).", "Together these used 2.6 vCPU-hours."]}}